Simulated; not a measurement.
{"formula": "Sc2NiPdGa4", "space_group": "Amm2", "property": "optical response and colour of a metal", "method": {"name": "r²SCAN", "program": "dft", "known_error": "In our tests on 21 metals, its reflectance near 633 nm missed the measured one by 4 percentage points in the median, but by 19 to 28 in copper, TiN and AuAl₂, and in an earlier test by 38 in VN."}, "notes": ["The spectrum is that of independent particles, without local fields or spin–orbit coupling. The free electrons' damping isn't calculated, but taken as 0.1 eV. The transitions between bands are smeared by 0.1 eV, and their lifetimes, which would smooth peaks and dips, are left out.", "A reflectance is a flat surface's at normal incidence, and the colour is that of its mirror reflection in daylight. They and ε are means over polarisations. The film is free-standing and has that mean ε, and the sunlight is AM1.5G. The sphere is far smaller than the wavelength, and a value for a range is a mean over photon energy.", "The lowest plasmon is taken as the first energy at which ε₁ rises through zero with an ε₂ under 2, or under 5 if that zero is sharp. The strongest peak of energy loss can lie far higher. Over 8 eV ε₁ often grazes zero, so the plasmon can be many eV wide, and another zero could have counted. Its energy hasn't been tested against measurement."], "structure": {"cell": {"a": 6.448, "b": 4.134, "c": 9.65}, "sites": [["Sc", "2a", 0, 0, 0], ["Sc", "2b", 0.5, 0, 0.1591], ["Ni", "2a", 0, 0, 0.282], ["Pd", "2b", 0.5, 0, 0.8739], ["Ga", "4c", 0.193, 0, 0.71], ["Ga", "4c", 0.291, 0, 0.4446]], "relaxed_in": "r²SCAN", "starting_structure": "a calculated one from the Open Quantum Materials Database"}, "values": {"unscreened_plasma_energy_of_free_electrons_eV": 4.1, "least_unscreened_plasma_energy_over_polarisations_eV": 3.43, "polarisation_of_plasmon_and_onset": "along b", "lowest_plasmon_eV": 14.39, "interband_onset_eV": null, "reflectance_percent": {"450 nm": 48, "550 nm": 51, "633 nm": 54, "650 nm": 54}, "permittivity_at_633_nm": {"ε1": -0.93, "ε2": 20}, "interband_ε2": {"0.5 eV": 40, "0.75 eV": 25, "1 eV": 25, "1.25 eV": 28, "1.5 eV": 26, "2 eV": 19, "3 eV": 13, "5 eV": 9.2}, "plasmonic_quality_−ε1/ε2_at_633_nm": 0.05, "colour_CIELAB": {"L*": 77, "a*": 0, "b*": 3, "C*": 3}, "sunlight_absorbed_by_an_opaque_piece_percent": 44, "daylight_through_a_10_nm_film_percent": 25, "width_of_hyperbolic_range_eV": 0.0, "absorption_of_a_small_sphere_in_water_um2_per_um3": {"400 to 700 nm": 15, "700 to 1350 nm": 5.4}, "mean_interband_ε2_from_800_to_2500_nm": 28}, "ground_state": {"method": "r²SCAN", "program": "dft", "energy_above_hull_meV_per_atom": 11, "magnetic_order": "none"}, "notes_on_the_results": {"notes": ["The free electrons' plasma energy is 4.10 eV (3.4 along a, 4.8 along b and 4.0 along c). The plasmon is given for light polarised along b, where the crystal conducts best. That polarisation's ε₁ first rises through zero at 1.32 eV, but with an ε₂ of 17 that is too damped to count as a plasmon. The lowest zero that is sharp, or has little loss, is the plasmon at 14.39 eV.", "For light polarised along b, the ε₂ of the transitions between bands is already over 1 at 0.3 eV, the lowest energy that is looked at, so no onset is given. A clear window, in which it stays under 1 just above the plasmon, is looked for only where the plasmon lies under 5 eV.", "At 633 nm, by axis, ε is −1.8 + 21i along a, 1.4 + 14i along b and −2.4 + 24i along c. Depending on the polarisation, it reflects 56% along a, 46% along b and 58% along c, a contrast of 12 points.", "The absorption of a small sphere of it in water has no strong, clear peak between 0.5 and 5 eV, but rises to 56 μm² per μm³ by 5 eV. The sphere's plasmon needs ε₁ near −3.5 and a small ε₂.", "From 2.27 eV to 4.38 eV, ε₁ is negative for one polarisation and positive for another, and that is the widest of several such stretches. But to count as hyperbolic it has to be larger in size than ε₂ in both, and no such range is 0.05 eV wide. Within that stretch it comes nearest at 2.92 eV, where ε is 1.9 + 17i along a, 4.2 + 10i along b and −4.0 + 12i along c."]}, "run_times": {"this_property": ["r²SCAN single point with independent-particle optics (8 atoms, 540 k-points, 270-point k-mesh for the optics, 115 bands, k·p interpolation between the k-points): 1.8 min on 4 vCPUs (AMD EPYC)."]}}